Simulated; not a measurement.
{"formula": "La5ZnSn2", "space_group": "I4/mcm", "property": "relaxed structure and formation energy", "method": {"name": "r²SCAN", "program": "dft", "known_error": "On alloys and other crystals with few anions or none in our tests, it missed measured formation enthalpies by 0.05 eV per atom and volumes by 1.5% on average. Its competing phases and elements may have used any of our builds. Put on one zero, their energies agreed within 0.13 meV per atom in nine of ten, but about one magnetic run in fifty ended in another state."}, "notes": ["The values with spin–orbit coupling rest on a further run, with no atom moved and the spins started along c. All the others leave it out.", "The hull is built from a list of measured and predicted phases of these elements, in the same method. Most of those were relaxed by a learned potential and then loosely by DFT, which in a few left the potential's cell as it was.", "The states at the Fermi level are averaged over about 0.1 eV.", "A label such as La1 counts that element's sites, in the structure's order.", "The formation energy is relative to double hcp La, hcp Zn and grey Sn.", "Our list of phases has no other structure of this formula, so none was compared.", "r²SCAN puts grey tin, the reference for Sn, about 0.1 eV per atom too far below white tin, the metal (against the real difference in Mehl et al., arXiv:2010.07168). So a metal's formation energy can be about 0.1 eV too high for each Sn atom, as our fit to measured intermetallics also finds, with a wide scatter. That changes its energy above the hull only where elemental Sn is a competing phase."], "caution": "Some of these results are doubtful; see the notes after them.", "structure": {"cell": {"a": 8.739, "c": 13.204}, "sites": [["La", "4c", 0, 0, 0], ["La", "16l", 0.1681, 0.6681, 0.1566], ["Zn", "4a", 0, 0, 0.25], ["Sn", "8h", 0.3687, 0.8687, 0]], "relaxed_in": "r²SCAN", "before_relaxation": {"source": "a guess, made by putting other elements into a known structure and scaling its cell", "space_group": "I4/mcm", "cell": {"a": 8.019, "c": 15.403}, "sites": [["La", "4c", 0, 0, 0], ["La", "16l", 0.1769, 0.6769, 0.1376], ["Zn", "4a", 0, 0, 0.25], ["Sn", "8h", 0.387, 0.887, 0]]}}, "values": {"formation_energy_eV_per_atom": -0.56, "energy_above_hull_meV_per_atom": 83, "cohesive_energy_eV_per_atom": 4.02, "band_gap_eV": 0.0, "states_at_fermi_level_per_eV_per_atom": 0.84, "unenhanced_sommerfeld_coefficient_mJ_per_K2_per_mol_of_atoms": 1.98, "density_g_per_cm3": 6.57, "volume_Å3_per_atom": 31.51, "magnetic_order": "ferromagnetic", "kind_of_order_is_decided_in_this_method": false, "net_moment_μB_per_formula_unit": 1.05, "formation_energy_with_spin_orbit_eV_per_atom": -0.561, "band_gap_with_spin_orbit_eV": 0.0, "states_at_fermi_level_with_spin_orbit_per_eV_per_atom": 0.84, "dimensions_of_bonding": 3, "is_polar": false, "nearest_neighbours_Å": {"La–La": 3.19, "La–Sn": 3.23, "La–Zn": 3.3}, "neighbours": {"La1": "2 Zn at 3.30 Å, 4 Sn at 3.42 Å and 8 La at 3.85 Å", "La2": "5 La (1 at 3.19, 2 at 3.84 and 2 at 3.85 Å), 3 Sn (1 at 3.23 and 2 at 3.35 Å) and 2 Zn at 3.48 Å", "Zn": "10 La (2 at 3.30 and 8 at 3.48 Å)", "Sn": "8 La (2 at 3.23, 4 at 3.35 and 2 at 3.42 Å) and 1 Sn at 3.25 Å"}, "lowest_mixture_of_other_formulas": [{"formula": "La5Sn3", "space_group": "P6_3/mcm", "share_of_atoms": 0.667, "formation_energy_eV_per_atom": -0.832, "structure_is_from": "the Materials Project"}, {"formula": "La2Zn", "space_group": "I4/mmm", "share_of_atoms": 0.25, "formation_energy_eV_per_atom": -0.242, "structure_is_by_analogy": true}, {"formula": "LaZn", "space_group": "Pm-3m", "share_of_atoms": 0.083, "formation_energy_eV_per_atom": -0.329, "structure_is_from": "the Materials Project"}], "energy_above_that_mixture_meV_per_atom": 83}, "notes_on_the_results": {"notes": ["DFT reaches this structure both by itself and after a learned potential has taken the relaxation's first steps. No distortion of lower symmetry was looked for, except any that an order of spins or orbitals brings, so the crystal may be unstable against one.", "The crystal's relaxation moved far from the starting structure.", "The magnetic order is undecided, since a rougher run with opposed spins, which are slight within the atomic spheres, ended near or below parallel spins and wasn't followed up. DFT often gives a metal weak moments that the real one lacks, so this one's may not be real."]}, "run_times": {"relaxation_and_ground_state": ["The learned potential PET-MAD, first guess at the structure, which DFT may not use (16 atoms): 16 s on 4 vCPUs (AMD EPYC).", "r²SCAN single point, 8 runs (16 atoms): from 44 s (75 k-points, light settings) to 3.4 min (75 k-points, spin-polarised, light settings) on 4 vCPUs (Intel Xeon), summing to 14 min.", "r²SCAN single point, 4 runs (spin-polarised): from 14 s (32 atoms, 32 k-points, light settings) to 40 s (16 atoms, 200 k-points) on 16 vCPUs, summing to 1.9 min.", "r²SCAN relaxation, 5 runs (16 atoms): from 13 s (75 k-points, 6 steps) to 62 s (32 k-points, spin-polarised, 8 steps) on 16 vCPUs, summing to 3.2 min.", "r²SCAN single point with band energies (16 atoms, 200 k-points, bands at 61 k-points, spin-polarised): 42 s on 16 vCPUs (AMD EPYC).", "r²SCAN single point with density of states (16 atoms, 75 k-points, 600-point k-mesh for the density of states, spin-polarised): 28 s on 16 vCPUs (AMD EPYC).", "r²SCAN+SOC single point with density of states (16 atoms, 75 k-points, 600-point k-mesh for the density of states): 2.5 min on 16 vCPUs (AMD EPYC).", "Together these used 3.3 vCPU-hours."]}}